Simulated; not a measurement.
{"material": "amorphous Ge₄₆Te₅₄ oxide", "nominal_atomic_percent": {"Ge": 15.33, "O": 66.67, "Te": 18.0}, "how_its_cells_were_made": "The learned potential PET-MAD-S 1.6 cooled 6 melts of about 100 atoms (starting temperature 3200 to 3700 K) at 70 to 81 K/ps, with its pressure corrected to DFT's, to 45% of their starting temperature, and then to 300 K in a few ps. VASP, in r²SCAN+rVV10 without spin, then relaxed each glass's atoms and volume at 0 K. Springs kept the hot anions from pairing. So fast a quench leaves more disorder than a real glass has, and the composition may really crystallise or unmix.", "cell": "Number 6 of 6. One cell's values scatter about the glass's.", "atoms_in_the_cell": {"Ge": 16, "O": 68, "Te": 18}, "structure": {"method": "A learned potential's quench, last relaxed in r²SCAN+rVV10 by our DFT code.", "cubic_cell_side_angstrom": 11.496, "positions_angstrom": {"Ge": [[4.05, 8.72, 10.39], [1.61, 1.27, 10.85], [9.02, 3.23, 9.16], [4.75, 4.6, 7.56], [9.27, 9.82, 0.99], [8.9, 10.11, 7.31], [6.36, 4.81, 10.38], [10.1, 1.43, 11.48], [2.86, 6.96, 8.05], [8.03, 11.47, 3.3], [5.85, 2.27, 5.84], [4.21, 0.43, 0.84], [9.84, 5.92, 8.15], [3.2, 10.5, 3.56], [1.32, 10.21, 9.13], [0.3, 9.47, 6.19]], "O": [[1.55, 1.77, 5.61], [10.29, 4.46, 9.02], [3.44, 7.2, 9.67], [2.5, 2.91, 2.18], [3.72, 3.02, 7.54], [8.12, 9.96, 2.36], [5.77, 9.23, 6.34], [9.73, 8.3, 0.17], [8.45, 2.91, 7.53], [4.03, 8.3, 0.62], [7.86, 3.86, 10.34], [9.23, 6.22, 3.55], [8.42, 8.93, 6.02], [2.93, 9.88, 9.73], [1.59, 9.93, 7.38], [11.26, 6.58, 1.81], [3.19, 5.4, 7.36], [10.9, 1.59, 7.34], [8.09, 5.72, 7.82], [4.13, 8.79, 3.4], [9.68, 1.78, 9.83], [3.39, 8.1, 6.79], [6.87, 6.78, 4.96], [1.25, 8.24, 0.45], [5.65, 1.24, 7.24], [2.55, 0.73, 3.49], [6.94, 1.04, 2.45], [7.02, 10.95, 4.65], [7.24, 1.1, 11.14], [0.39, 5.22, 4.05], [10.65, 9.61, 2.31], [4.39, 4.51, 2.74], [5.66, 4.05, 6.13], [6.84, 4.66, 3.58], [4.7, 1.83, 4.56], [4.44, 10.91, 2.29], [5.03, 10.77, 11.27], [5.75, 6.96, 2.34], [1.09, 6.84, 7.93], [0.26, 2.0, 0.21], [9.16, 2.3, 1.18], [7.63, 9.79, 11.42], [3.44, 10.55, 5.33], [5.61, 4.71, 0.41], [10.42, 6.14, 6.49], [5.38, 4.07, 9.13], [5.47, 6.33, 7.65], [9.44, 3.79, 4.06], [0.46, 4.11, 6.67], [11.46, 10.72, 5.01], [9.62, 0.48, 3.7], [3.07, 0.47, 7.91], [10.57, 9.7, 7.4], [8.12, 9.78, 8.8], [2.5, 0.27, 0.51], [10.07, 11.21, 0.27], [7.47, 2.18, 5.19], [9.81, 7.31, 9.16], [8.54, 0.26, 6.87], [1.65, 9.83, 3.07], [5.61, 9.0, 9.59], [4.88, 2.02, 0.92], [2.36, 5.71, 1.18], [0.11, 9.15, 9.79], [0.52, 7.97, 5.37], [2.72, 2.35, 10.07], [0.79, 0.27, 9.65], [6.77, 6.52, 10.12]], "Te": [[5.34, 8.84, 1.92], [7.16, 2.31, 1.06], [11.16, 7.57, 10.7], [0.03, 11.05, 3.12], [0.8, 6.03, 6.02], [1.53, 7.23, 2.01], [8.25, 5.14, 4.86], [6.96, 7.21, 8.36], [6.75, 10.73, 10.1], [1.08, 2.44, 7.31], [10.52, 4.93, 2.8], [3.58, 4.07, 1.06], [2.89, 2.45, 4.17], [5.35, 5.85, 3.85], [6.92, 9.01, 4.86], [3.98, 9.93, 6.98], [9.26, 1.84, 6.1], [4.27, 1.64, 8.71]]}}, "density": {"method": "The volume that VASP's r²SCAN+rVV10 gave after the learned potential's quench.", "known_error": "It was 4% from the measured density (root mean square) in 45 oxide glasses and dense films.", "g_per_cm3": 4.97}, "thermal_conductivity": {"method": "Calculated by the harmonic theory of Allen and Feldman, in r²SCAN+rVV10 without spin, by our plane-wave PAW DFT code. That relaxed the cell's atoms again at its volume, to 0.003 eV/Å, and found its force constants by perturbation theory, at 500 eV and Γ. They were interpolated to 4×4×4 wavevectors, with the long-ranged forces of the Born charges. A mode's diffusivity sums its couplings to the others by the heat flux, and we gave that sum's delta function a Gaussian's standard deviation of 0.96 meV, which is four spacings of the lower half of the modes. The modes have Bose–Einstein statistics, and the structure is frozen at every temperature. Anharmonicity, the long free paths of sound waves, any electrons' heat and a film's interfaces are left out.", "known_error": "It usually reads low, and it failed its check on films. For about 55 bulk oxide glasses at room temperature, it gave a median 0.8 of the measured value, and 0.65 to 1.1 for eight in ten. About a quarter of those were measured as diffusivities, which we multiplied by our own heat capacities. For 19 oxide and nitride films the median was 0.8 too, but that range was 0.5 to 1.6, and it predicted the changes between one laboratory's films no better than assuming none. In–Zn and In–Ga–Zn oxides read 0.45 to 0.75, and no oxide of Hf or Zr could be checked. Other temperatures are nearly unchecked, and the cold values can be much lower still, as Si₃N₄'s was at 100 K.", "at_300_k_w_per_m_k": 0.56, "along_x_y_and_z_at_300_k_w_per_m_k": [0.631, 0.516, 0.534], "by_temperature_w_per_m_k": {"100 K": 0.339, "150 K": 0.428, "200 K": 0.487, "250 K": 0.529, "300 K": 0.56, "400 K": 0.601, "500 K": 0.625, "600 K": 0.639}}, "dielectric_response": {"method": "Perturbation theory in r²SCAN+rVV10 by our DFT code, on a shifted 2×2×2 mesh, with the ions' part from the harmonic modes at Γ. One soft mode can dominate that part in a cell.", "known_error": "These weren't themselves checked against measurements. In 356 oxide cells both constants were a median 2% above those of a method in VASP, whose static constant erred by about 25% against measured oxides. That one was 1.6 to 1.8 times too high for five of nine films with much La or Zr, and only 0.4 to 0.6 of the four highest measured constants, those of Nb₂O₅, SrTa₂O₆, LaLuO₃ and a bismuth borate.", "electronic_dielectric_constant": 3.88, "static_dielectric_constant": 17.2, "mean_born_charges_e": {"Ge": 3.75, "O": -2.03, "Te": 4.34}}, "run_times": ["r²SCAN+rVV10 relaxation, perturbation theory with a field and Allen–Feldman sums in our DFT code (102 atoms): 841 s on 16 vCPUs (AMD EPYC)."]}